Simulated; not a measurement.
{"formula": "Pb3MgBr8", "space_group": "R-3m", "property": "Bader charges", "method": {"name": "r²SCAN+rVV10, with Bader's analysis of the density", "program": "our DFT code", "known_error": "In our tests on over 100 crystals, our DFT code's and VASP's mean charges of an element differed by 0.01 e in the median, and by about 0.3 e at most, in perchlorates, where our DFT code's match a calculation with all the electrons."}, "notes": ["Sites are numbered by element in the order of the structure's list, and are given only where an element's atoms differ by 0.05 e or more.", "A Bader charge is not an oxidation state: in a salt it's usually smaller, and in an alloy it also counts how the atoms share the space.", "Our own script averages the atoms' charges, and gives any maximum of the density on a bond between two like atoms of a non-metal or metalloid to those atoms.", "The values leave out spin–orbit coupling.", "The remaining notes are on the crystal's structure and ground state.", "Without spin–orbit coupling, the gap in r²SCAN+rVV10 of a halide of Tl or Pb is typically about 10% too narrow.", "With spin–orbit coupling a gap in r²SCAN+rVV10 is usually too narrow, so it needn't be nearer the real one than the gap without."], "values": {"mean_charges_e": {"Pb": 1.18, "Mg": 1.72, "Br": -0.66}, "charges_of_unlike_sites_e": {"Br1": -0.58, "Br2": -0.69}, "mean_basin_volumes_Å3": {"Pb": 25.4, "Mg": 6.2, "Br": 38.9}}, "structure": {"cell": {"a": 8.564, "c": 18.965}, "sites": [["Pb", "9d", 0.5, 0, 0.5], ["Mg", "3b", 0, 0, 0.5], ["Br", "6c", 0, 0, 0.2567], ["Br", "18h", 0.1498, 0.8502, 0.5828]], "relaxed_in": "r²SCAN+rVV10", "starting_structure": "a calculated one from the Alexandria database"}, "ground_state": {"method": "r²SCAN+rVV10", "program": "our DFT code", "energy_above_hull_meV_per_atom": 48, "magnetic_order": "none"}, "notes_on_the_results": {"notes": ["The basins leave out 2% of the cell, where the density is under 0.001 electrons per bohr³."]}, "run_times": {"this_property": ["Our DFT code, r²SCAN+rVV10 single point with Bader charges (12 atoms, 98 k-points): 34 s on 4 vCPUs (Intel Xeon)."]}}